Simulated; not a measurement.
{"formula": "TaNbCrMn", "space_group": "P4mm", "property": "magnetocrystalline anisotropy and orbital moments", "method": {"name": "r²SCAN with spin–orbit coupling, in the projected form, by second variation, summed by tetrahedra", "program": "dft", "known_error": "On 20 ferromagnetic metals in our tests, given their measured structures and orders, it had the measured easy direction for 16 and the anisotropy constant within a factor of two for 10, but another order can reverse its sign. r²SCAN has no unique form for spins that can tilt. On 60 random magnets with small cells, in the DFT code but with smearing, older PAW data and coarser k-meshes, the spin–orbit part in its multicollinear form, which we trust less, differed from the projected form's by a median of 21%, and had the other sign for 6. In the projected form, second variation came within 10% of self-consistent runs for 56 of the 58 of those that had both."}, "notes": ["With so heavy an element, second variation can be a third off a self-consistent result.", "The anisotropy is for 0 K, and includes the dipolar energy. We haven't tested the orbital moments against measurements.", "The remaining notes are on the crystal's structure and ground state.", "r²SCAN puts the magnetic metals Cr, Fe and Co too low in energy beside many of their compounds, so one that has been made can seem unstable, most of all where that element is among its competing phases.", "r²SCAN can give a metal moments that are too large, or that the real one lacks, and can choose the wrong order."], "caution": "Some of these results are doubtful; see the notes after them.", "structure": {"cell": {"a": 3.068, "c": 6.164}, "sites": [["Ta", "1a", 0, 0, 0], ["Nb", "1a", 0, 0, 0.4944], ["Cr", "1b", 0.5, 0.5, 0.747], ["Mn", "1b", 0.5, 0.5, 0.2466]], "relaxed_in": "r²SCAN", "starting_structure": "a calculated one from the Alexandria database"}, "values": {"anisotropy_constant_MJ_per_m3": -0.049, "anisotropy_energy_meV_per_magnetic_atom": -0.018, "easy_plane_at_right_angles_to": "c", "direction_is_clear_of_the_k_point_error": false, "spin_magnetisation_T": 0.14, "orbital_moments_μB": {"spins along c": {"Ta": -0.021, "Nb": -0.007, "Cr": -0.014, "Mn": 0.01}, "spins along a": {"Ta": -0.02, "Nb": -0.011, "Cr": -0.01, "Mn": 0.012}}}, "ground_state": {"method": "r²SCAN", "program": "dft", "energy_above_hull_meV_per_atom": 96, "magnetic_order": "ferromagnetic"}, "notes_on_the_results": {"notes": ["Spin–orbit coupling is added to the collinear state by second variation. In r²SCAN the spin moments within atomic spheres are Ta −0.19, Nb −0.25, Cr 0.97, Mn 0.33 μB. The magnetic atoms are taken to be those of Cr.", "The spins come out lying in the plane at right angles to c. Along c they cost 0.018 meV per magnetic atom more, so K = −0.049 MJ/m³, to within about 0.182 from the k-points and how they are summed. K is too near its error, so which direction is easier isn't settled.", "In meV per magnetic atom, the energy along a less that along c is made of −0.023 from spin–orbit coupling in second variation with smearing, +0.008 from removing the smearing and −0.003 from the dipolar fields between the atoms (without a sample's shape). Half the change in each element's spin–orbit energy is Ta −0.047, Nb +0.030, Cr −0.015, Mn −0.015. That splits what two elements cause together equally between them, and would add up to the first part if second order were exact. Here the shares add up to −0.047, which is far from it, so they are at best a rough guide to which element causes the anisotropy.", "Orbital moments are means over a site's atoms, projected on orthogonalised (Löwdin) atomic orbitals, in second variation, and positive where parallel to the atom's spin.", "The anisotropy field 2|K|/M would be 0.87 T, but no field, magnetic hardness or energy product is given as a value, since K's sign isn't settled.", "The dipolar part is summed over the spin density of the run without spin–orbit coupling. It leaves out each atom's field on itself, taking an atom to be all the points that lie nearest to it.", "In its projected form, r²SCAN sees the spin density only along the direction that is being tested, so a tilt of the spins away from that direction has no exchange field.", "By the DFT code's own check, second variation's spin–orbit part may be off even in sign, through terms of higher order in the coupling or too coarse a k-mesh.", "The finest k-mesh has 23,328 points. The directions' energies are summed on it by tetrahedra, which have no smearing but converge more slowly with the k-mesh. The density, the spin and orbital moments and the elements' shares have a Gaussian smearing of 0.1 eV. The PAW data and the cutoff, of 528 eV, are the defaults of the DFT code."]}, "run_times": {"this_property": ["r²SCAN single point (4 atoms, 864 k-points, spin-polarised): 17 s on 4 vCPUs (Intel Xeon).", "NumPy and SciPy, dipolar sum over the spin density: 1 s on 4 vCPUs (Intel Xeon).", "r²SCAN single point with force-theorem magnetic anisotropy, continued from the converged state, 2 runs (4 atoms, 864 k-points, spin-polarised): 2.0 min (6,912-point k-mesh for the non-self-consistent bands) and 5.0 min (23,328-point k-mesh for the non-self-consistent bands) on 4 vCPUs (Intel Xeon).", "Together these used 29 vCPU-minutes."]}}